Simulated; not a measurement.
{"formula": "BaNiO3", "space_group": "P6_3/mmc", "property": "core-level binding energy in X-ray photoemission", "of": {"line": "Ni 2p3/2"}, "method": {"name": "r²SCAN+U (U = 2.4 eV on Ni) without the valence electrons' spin–orbit coupling, with a core electron taken out of one atom in a supercell of 60 atoms, and the valence electrons relaxed (ΔSCF)", "program": "dft", "known_error": "We have set no line with a U against a measurement. Without one, r²SCAN's own energies in crystals with a gap were usually too high, by up to 1.3 eV for a 1s line and 3.8 for others."}, "notes": ["The hole leaves the supercell charged. The DFT code adds 0.41 eV for its periodic images, with the electrons' permittivity of 4.4 to 7.8 that it gives in r²SCAN.", "Counted from the valence band's top, an energy tells as much of that top as of the atom's charge, and a spectrum that is counted from the Fermi level would lie higher.", "The energies are the calculation's own, with no measured line to set their scale. In the supercell, the DFT code's search for a lower state of the electrons was off. Satellites, vibrations and surfaces are left out.", "The remaining notes are on the crystal's structure and ground state.", "In a compound of low-spin Fe, Co or Ni without moments, the gap in r²SCAN+U can be too wide as well as too narrow."], "structure": {"cell": {"a": 5.65, "c": 4.779}, "sites": [["Ba", "2c", "1/3", "2/3", 0.25], ["Ni", "2a", 0, 0, 0], ["O", "6h", 0.8531, 0.7062, 0.25]], "relaxed_in": "r²SCAN+U (U = 2.4 eV on Ni)", "starting_structure": "a calculated one from the Materials Project"}, "values": {"binding_energy_from_the_valence_band_top_eV": 857.66, "counted_from": "the valence band's top"}, "ground_state": {"method": "r²SCAN+U", "program": "dft", "energy_above_hull_meV_per_atom": 0, "magnetic_order": "none"}, "notes_on_the_results": {"notes": ["The same calculation in plain r²SCAN gives 858.15 eV.", "The remaining notes are on the crystal's structure and ground state.", "The crystal's relaxation began in space group P6_3mc with 10 atoms in the primitive cell, and ended within 0.03 Å of the higher symmetry of space group P6_3/mmc."]}, "run_times": {"this_property": ["r²SCAN+U single point (10 atoms, 162 k-points): 10 s on 4 vCPUs (AMD EPYC).", "r²SCAN DFPT permittivity and Born charges with their ground state (10 atoms, 150 k-points, 150-point k-mesh for the density and further k-points of its own for the field's response): 8 s on 16 vCPUs (AMD EPYC).", "pydefect, image-charge correction: 2 s on 4 vCPUs (AMD EPYC).", "r²SCAN+U ΔSCF core-level binding energy from a ground state and a spin-polarised core-hole run (60 atoms, 3×3×3 k-mesh): 1.7 min on 16 vCPUs (AMD EPYC).", "r²SCAN single point (10 atoms, 162 k-points): 7 s on 4 vCPUs (AMD EPYC).", "r²SCAN ΔSCF core-level binding energy from a ground state and a spin-polarised core-hole run (60 atoms, 3×3×3 k-mesh): 55 s on 16 vCPUs (AMD EPYC).", "Together these used 45 vCPU-minutes."]}}